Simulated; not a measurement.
{"material": "amorphous In₄₀Ga₂₆Sn₂₃Zn₁₁ oxide", "nominal_atomic_percent": {"Ga": 10.16, "In": 15.62, "O": 60.94, "Sn": 8.98, "Zn": 4.3}, "how_its_cells_were_made": "The learned potential PET-MAD-S 1.6 cooled 6 melts of about 101 atoms (starting temperature 3500 to 4200 K) at 76 to 230 K/ps, with its pressure corrected to DFT's, to 45% of their starting temperature, and then to 300 K in a few ps. VASP, in r²SCAN+rVV10 without spin, then relaxed each glass's atoms and volume at 0 K. Springs kept the hot anions from pairing. So fast a quench leaves more disorder than a real glass has, and the composition may really crystallise or unmix.", "cell": "Number 5 of 5. One cell's values scatter about the glass's.", "atoms_in_the_cell": {"Ga": 10, "In": 16, "O": 61, "Sn": 9, "Zn": 4}, "structure": {"method": "A learned potential's quench, last relaxed in r²SCAN+rVV10 by our DFT code.", "cubic_cell_side_angstrom": 10.733, "positions_angstrom": {"Ga": [[0.76, 2.36, 7.39], [0.83, 7.9, 4.91], [1.91, 3.7, 4.21], [6.56, 2.6, 5.5], [5.33, 0.01, 5.61], [0.61, 9.26, 2.04], [4.74, 6.75, 0.36], [9.37, 1.02, 2.22], [9.92, 2.01, 5.09], [7.84, 0.19, 7.7]], "In": [[10.3, 4.11, 1.89], [7.93, 9.4, 0.35], [10.46, 0.42, 9.94], [4.02, 7.6, 7.95], [1.57, 5.43, 7.0], [7.99, 2.49, 0.16], [3.55, 10.05, 10.12], [6.23, 7.73, 2.75], [9.8, 4.67, 9.33], [9.36, 5.07, 5.38], [8.98, 9.55, 4.92], [1.14, 7.65, 9.67], [1.06, 9.94, 7.33], [9.17, 7.86, 7.93], [3.83, 2.47, 7.55], [4.38, 5.17, 5.19]], "O": [[0.05, 3.5, 4.13], [4.29, 3.92, 9.25], [2.09, 9.49, 5.58], [7.84, 9.25, 6.92], [9.6, 2.46, 9.51], [6.49, 2.82, 9.56], [2.65, 2.15, 3.41], [8.34, 6.74, 6.23], [0.96, 1.48, 5.7], [8.53, 5.39, 3.47], [10.63, 6.4, 8.45], [2.5, 6.16, 8.82], [4.18, 0.71, 1.16], [5.92, 3.92, 4.3], [6.45, 1.05, 6.79], [3.13, 6.74, 6.21], [8.38, 3.12, 5.49], [2.75, 3.9, 5.87], [9.32, 1.06, 6.87], [5.36, 6.94, 4.57], [10.48, 3.88, 7.07], [8.64, 4.65, 0.41], [8.23, 0.13, 9.49], [5.06, 9.02, 6.42], [1.71, 0.0, 0.17], [3.79, 1.04, 6.07], [1.08, 0.92, 8.41], [8.14, 7.71, 1.67], [5.98, 5.89, 10.04], [0.13, 2.02, 1.51], [0.61, 4.63, 10.7], [8.56, 2.9, 2.34], [3.22, 5.68, 0.6], [9.94, 10.18, 1.15], [9.45, 0.61, 3.99], [10.34, 8.52, 3.52], [4.21, 7.56, 1.95], [0.42, 6.16, 5.42], [5.67, 6.37, 7.32], [10.56, 9.2, 8.99], [7.7, 0.71, 1.37], [8.13, 7.8, 9.71], [8.06, 4.54, 8.1], [5.47, 3.62, 6.8], [4.23, 1.09, 9.18], [10.43, 8.75, 6.22], [2.98, 5.02, 3.48], [6.12, 9.5, 1.57], [1.54, 10.62, 2.89], [5.91, 2.67, 1.59], [6.35, 1.11, 4.28], [2.89, 2.89, 0.51], [4.33, 10.27, 3.97], [2.2, 7.88, 3.68], [6.19, 5.78, 1.83], [4.6, 8.26, 9.92], [0.45, 5.86, 2.44], [2.01, 3.44, 8.26], [2.49, 8.96, 8.54], [7.15, 8.84, 4.36], [1.39, 7.97, 0.97]], "Sn": [[2.09, 1.37, 1.58], [2.51, 0.47, 4.6], [2.43, 4.45, 9.99], [2.4, 6.53, 2.25], [5.78, 0.52, 2.45], [6.11, 4.69, 8.49], [4.78, 2.39, 10.63], [7.01, 4.23, 2.68], [6.61, 7.71, 6.01]], "Zn": [[3.73, 8.28, 4.83], [8.7, 2.79, 7.6], [9.54, 6.89, 2.65], [7.67, 6.36, 0.23]]}}, "density": {"method": "The volume that VASP's r²SCAN+rVV10 gave after the learned potential's quench.", "known_error": "It was 4% from the measured density (root mean square) in 45 oxide glasses and dense films.", "g_per_cm3": 6.5}, "thermal_conductivity": {"method": "Calculated by the harmonic theory of Allen and Feldman, in r²SCAN+rVV10 without spin, by our plane-wave PAW DFT code. That relaxed the cell's atoms again at its volume, to 0.003 eV/Å, and found its force constants by perturbation theory, at 500 eV and Γ. They were interpolated to 4×4×4 wavevectors, with the long-ranged forces of the Born charges. A mode's diffusivity sums its couplings to the others by the heat flux, and we gave that sum's delta function a Gaussian's standard deviation of 1 meV, which is four spacings of the lower half of the modes. The modes have Bose–Einstein statistics, and the structure is frozen at every temperature. Anharmonicity, the long free paths of sound waves, any electrons' heat and a film's interfaces are left out.", "known_error": "It usually reads low, and it failed its check on films. For about 55 bulk oxide glasses at room temperature, it gave a median 0.8 of the measured value, and 0.65 to 1.1 for eight in ten. About a quarter of those were measured as diffusivities, which we multiplied by our own heat capacities. For 19 oxide and nitride films the median was 0.8 too, but that range was 0.5 to 1.6, and it predicted the changes between one laboratory's films no better than assuming none. In–Zn and In–Ga–Zn oxides read 0.45 to 0.75, and no oxide of Hf or Zr could be checked. Other temperatures are nearly unchecked, and the cold values can be much lower still, as Si₃N₄'s was at 100 K.", "at_300_k_w_per_m_k": 0.88, "along_x_y_and_z_at_300_k_w_per_m_k": [0.851, 0.901, 0.888], "by_temperature_w_per_m_k": {"100 K": 0.477, "150 K": 0.638, "200 K": 0.749, "250 K": 0.826, "300 K": 0.88, "400 K": 0.945, "500 K": 0.98, "600 K": 1.0}}, "dielectric_response": {"method": "Perturbation theory in r²SCAN+rVV10 by our DFT code, on a shifted 2×2×2 mesh, with the ions' part from the harmonic modes at Γ. One soft mode can dominate that part in a cell.", "known_error": "These weren't themselves checked against measurements. In 356 oxide cells both constants were a median 2% above those of a method in VASP, whose static constant erred by about 25% against measured oxides. That one was 1.6 to 1.8 times too high for five of nine films with much La or Zr, and only 0.4 to 0.6 of the four highest measured constants, those of Nb₂O₅, SrTa₂O₆, LaLuO₃ and a bismuth borate.", "electronic_dielectric_constant": 4.29, "static_dielectric_constant": 15.9, "mean_born_charges_e": {"Ga": 3.06, "In": 3.32, "O": -2.12, "Sn": 4.1, "Zn": 2.17}}, "notes_on_the_results": {"remarks": ["1 of the 6 melts showed Bragg peaks at first, and ended amorphous only when cooled again, faster.", "One melt gave no relaxation. The relaxation stalled."]}, "run_times": ["r²SCAN+rVV10 relaxation, perturbation theory with a field and Allen–Feldman sums in our DFT code (100 atoms): 693 s on 16 vCPUs (AMD EPYC)."]}